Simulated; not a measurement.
{"formula": "Bi4O7", "space_group": "P-1", "property": "lattice thermal conductivity", "of": {"temperature_K": 300}, "method": {"name": "the phonons' Boltzmann equation with three-phonon, four-phonon and isotope scattering, and wave-like tunnelling between branches, on forces from r²SCAN", "program": "The DFT code, phono3py 4.13 and FourPhonon 1.3, with our own scripts for the force constants", "known_error": "In our test of r²SCAN near 300 K on 7 crystals with such strongly damped phonons, it was typically a factor of 1.4 from the measured value, and mostly too low."}, "notes": ["The conductivity is a mean over directions, for the perfect lattice as it is at 0 K, whether or not that survives to this temperature.", "The force constants were fitted to the forces in 142 randomly displaced supercells, with Born charges found by perturbation theory with r²SCAN.", "The strongest bonds set the cubic forces' share, which says little of a loosely held atom.", "The carriers' medians are weighted by the heat that each mode carries, and that of the free path needn't be the product of the other two. These medians follow whichever modes still carry the heat, so more scattering can raise them.", "Branches are counted from the lowest at each wavevector.", "The phonons' mesh has 343 wavevectors, and a listed mode's share of the heat is that of all its equivalent wavevectors together. The modes nearest Γ also stand for the longer waves that the mesh misses, so their shares, and those of the lowest frequencies, depend on the mesh. The four-phonon rates are sampled at random, so the lifetime and share of a mode that is scattered mostly that way can be far off.", "Tunnelling between branches is in the conductivity, and is left out of the shares of the heat and of the medians.", "The grains' walls are taken to scatter every phonon. The values by axis within one grain have the bulk crystal's tunnelling.", "An element's sites are numbered in the order in which the structure lists them.", "Wavevectors q are in the reciprocal axes of the conventional cell.", "The vibrations are calculated without spin–orbit coupling, which can shift them with such heavy atoms.", "The remaining notes are on the crystal's structure and ground state.", "The gap in r²SCAN is typically 20 to 30% too narrow, by our tests."], "caution": "Some of these results are doubtful; see the notes after them.", "values": {"conductivity_W_per_m_K": 1.1, "conductivity_by_axis_W_per_m_K": {"a": 0.99, "b": 0.89, "c": 1.4}, "principal_conductivities_W_per_m_K": [0.84, 1.0, 1.4], "isotopically_pure_conductivity_W_per_m_K": 1.1, "conductivity_in_100_nm_grains_W_per_m_K": 1.0, "conductivity_by_axis_within_one_100_nm_grain_W_per_m_K": {"a": 0.92, "b": 0.85, "c": 1.2}, "frequency_below_which_heat_is_carried_in_100_nm_grains_cm-1": {"50%": 51, "90%": 339}, "percent_of_heat_by_the_lowest_three_branches_in_100_nm_grains": 49, "lattice_thermal_diffusivity_mm2_per_s": 0.48, "isochoric_heat_capacity_MJ_per_m3_K": 2.25, "heat_carriers": {"median_free_path_nm": 2.8, "median_speed_km_per_s": 1.6, "median_lifetime_ps": 2.3, "percent_of_heat_capacity_that_carries_half_the_heat": 1.4}, "frequency_below_which_heat_is_carried_cm-1": {"50%": 39, "90%": 306}, "percent_of_heat_by_frequency_cm-1": {"0 to 100": 72, "100 to 200": 12, "200 to 300": 6, "300 to 400": 3, "400 to 500": 2, "500 to 600": 5, "over 600": 1}, "percent_of_heat_by_branch": {"1": 19, "2": 23, "3": 13, "4": 2, "5": 1, "6": 2, "7 to 66": 40}, "modes_that_carry_the_most_heat": [{"branch": 2, "at": "q = (0, 0, 1/7)", "equivalent_wavevectors": 2, "frequency_cm-1": 16, "speed_km_per_s": 2.4, "lifetime_ps": 32, "percent_of_heat": 3.5}, {"branch": 1, "at": "q = (0, 0, 1/7)", "equivalent_wavevectors": 2, "frequency_cm-1": 12, "speed_km_per_s": 1.9, "lifetime_ps": 47, "percent_of_heat": 3.4}, {"branch": 3, "at": "q = (0, 0, 1/7)", "equivalent_wavevectors": 2, "frequency_cm-1": 27, "speed_km_per_s": 4.1, "lifetime_ps": 7.5, "percent_of_heat": 2.4}, {"branch": 3, "at": "q = (1/7, 0, 0)", "equivalent_wavevectors": 2, "frequency_cm-1": 28, "speed_km_per_s": 3.5, "lifetime_ps": 7.9, "percent_of_heat": 2.2}, {"branch": 1, "at": "q = (1/7, 1/7, 0)", "equivalent_wavevectors": 2, "frequency_cm-1": 17, "speed_km_per_s": 1.9, "lifetime_ps": 24, "percent_of_heat": 1.9}, {"branch": 2, "at": "q = (1/7, 0, 0)", "equivalent_wavevectors": 2, "frequency_cm-1": 17, "speed_km_per_s": 2.2, "lifetime_ps": 13, "percent_of_heat": 1.5}, {"branch": 3, "at": "q = (0, 1/7, 0)", "equivalent_wavevectors": 2, "frequency_cm-1": 25, "speed_km_per_s": 3.0, "lifetime_ps": 7.2, "percent_of_heat": 1.4}, {"branch": 2, "at": "q = (1/7, 0, 1/7)", "equivalent_wavevectors": 2, "frequency_cm-1": 23, "speed_km_per_s": 2.2, "lifetime_ps": 15, "percent_of_heat": 1.3}], "heat_capacity_weighted_anharmonic_linewidth_percent_of_frequency": 6.3, "cubic_forces_at_classical_thermal_displacements_percent_of_harmonic": 16, "four_phonon_percent_of_heat_carrying_phonons_scattering": 27, "tunnelling_percent_of_conductivity": 46}, "structure": {"cell": {"a": 6.768, "b": 7.008, "c": 7.817, "alpha": 72.69, "beta": 88.8, "gamma": 76.67}, "sites": [["Bi", "1a", 0, 0, 0], ["Bi", "1b", 0, 0, 0.5], ["Bi", "2i", 0.2631, 0.4889, 0.3807], ["Bi", "2i", 0.2739, 0.5193, 0.875], ["Bi", "2i", 0.4837, 0.0065, 0.7586], ["O", "2i", 0.1113, 0.9113, 0.7733], ["O", "2i", 0.1017, 0.6817, 0.535], ["O", "2i", 0.1063, 0.6836, 0.1304], ["O", "2i", 0.2861, 0.0463, 0.4372], ["O", "2i", 0.2844, 0.068, 0.0234], ["O", "2i", 0.4758, 0.3759, 0.6907], ["O", "2i", 0.4739, 0.3387, 0.132]], "relaxed_in": "r²SCAN", "starting_structure": "a measured one from the Crystallography Open Database"}, "ground_state": {"method": "r²SCAN", "program": "dft", "energy_above_hull_meV_per_atom": 0, "magnetic_order": "none"}, "notes_on_the_results": {"notes": ["The direction of the lowest principal value lies 21° from b.", "The conductivity would be 26% higher without four-phonon scattering, and unchanged in the relaxation-time approximation.", "Our own correction for the longest sound waves, which phono3py's mesh samples poorly, gives 7% of the conductivity.", "Tunnelling isn't calculated again for the mean values without four-phonon scattering, with one isotope of each element and in grains, but is held at 0.49 W/(m K).", "By the fitted force constants, the lowest optical mode at Γ is 51 cm⁻¹, with 92% of its kinetic energy on Bi (52% on Bi4 and 17% on Bi5); and the lowest mode of the waves that double the cell, at q = (0, 1/2, 0), is 16 cm⁻¹, with 89% of its kinetic energy on Bi (34% on Bi4 and 23% on Bi5) and 11% on O. Under 40 cm⁻¹ the fit can be off by tens of cm⁻¹, and can hide a weak instability.", "At 300 K its phonons are strongly damped. Heat then also shifts their frequencies, which is left out, and can change the value by a third or more.", "A separate calculation of its harmonic spectrum, by frozen waves, found no imaginary mode at its own wavevectors."]}, "run_times": {"this_property": ["Drawing of randomly displaced supercells: 5 s on 4 vCPUs (AMD EPYC).", "r²SCAN single point, 146 runs: from 10 s (66 atoms, 6 k-points) to 85 s (110 atoms, 16 k-points) on 16 vCPUs (AMD EPYC), summing to 64 min.", "r²SCAN DFPT permittivity and Born charges with their ground state (22 atoms, 48 k-points, further k-points of its own for the field's response): 41 s on 16 vCPUs (AMD EPYC).", "phono3py and FourPhonon, phonon Boltzmann transport with three-phonon scattering and randomly sampled four-phonon processes, after a fit of force constants to given forces (22 atoms, 343 three-phonon q-points): 20 min on 16 vCPUs (AMD EPYC).", "Together these used 23 vCPU-hours."]}}